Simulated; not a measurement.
{"what": "The passage of one Zr atom through monolayer 1T-HfSe₂ with no defect.", "series": ["Metals through monolayer 1T-HfSe₂ with no defect (the metal changes)", "Zr through openings in monolayer 1T-HfSe₂ (the opening changes)", "Zr through sheets with no defect (the sheet changes)"], "method": "Plane-wave PAW DFT in our DFT code, with a smooth cutoff about 450 eV, Gaussian smearing of 0.01 eV, a dipole correction and a search for lower electronic states at each minimum and top. Structures, and every value that names no other method, are from r²SCAN+rVV10 on Γ alone, at its own lattice constant. The values of HSE06+rVV10, rev-vdW-DF2, RPBE are single points at those structures, and not their own minima or saddles. HSE06's rVV10 has our DFT code's own fitted damping. RPBE has no dispersion. Each value under energies includes the change that r²SCAN+rVV10 gave on a Γ-centred 3×3 k-mesh. The periodic cell is neutral, with one guest, and the sheet free-standing, with no substrate, metal film or field. Energies are static, with no zero-point or thermal terms, and with collinear spin and no spin–orbit coupling.", "search": "The learned potential PET-MAD-S 1.6 proposed the structures: it dropped the atom on up to ten spots of each face (or of one, where they're alike) and put it at 16 random places in the sheet, all within 2.5 Å of the cell's middle, and relaxed 3 ways through, of which 1 had its minima relaxed in DFT. The minima and tops given here were then relaxed in r²SCAN+rVV10, with every atom free and the cell fixed, the tops by a climbing elastic band. The atom was also dropped on any of the usual sites that those lacked in r²SCAN+rVV10 itself. The path is the lowest over all those hops, which may be joined through copies by symmetry. Hops that looked far lower than the highest weren't climbed. No path was tried on which the atom stays behind in place of one of the sheet's, so a lower route may exist.", "lab_check": "The barriers are unchecked, as we found no measured one for a metal's passage through a known opening. Against related measurements, mostly on supported sheets or bulk crystals, r²SCAN+rVV10 missed two of our marks. Taking a top under the free atom's energy plus 0.3 eV as passable, it gave 4 of 5 reported outcomes (3 of them inferred with DFT's help), but not the only one that was blocked, Au at bilayer silica. For K on graphene it gave a binding 46% (0.46 eV) stronger, and a height just over 7% lower, than those on graphite, against marks of 25% and 7%. It met our marks on 6 bond lengths in graphene's holes (1.2% off on average; 4 are EXAFS fits of N-doped carbon powders) and on adatoms' sites and magnetism (5 of 6 right, but not Co's site).", "known_errors": "The search can miss a lower path or minimum. A second one, with other random starts and twice the effort, moved 5 of 58 random cases' barriers by over 0.1 eV: one down by 0.4 eV (53%), and four up by 8 to 14%. Another learned potential led DFT to a barrier over 0.1 eV lower in 2 of 27 (by 4 to 5%), and to such a deeper minimum in 1 of 28 (by 7% of its binding). Cells about twice as large moved 10 barriers by 0.05 eV on average (1.5% of their mean, but 45% of the smallest), and their binding energies by up to 7%, though the cases that depend most on the k-mesh weren't among them. In 4 cases VASP, on the same structures, differed by up to 0.02 eV in the barrier (at most 8%) and up to 0.13 eV in the binding energy (29% of that one).", "definitions": "A minimum counts if the guest has pulled none of the sheet's atoms from its place, or else only where no other was found. A landing is the lowest such one that an atom dropped from that side relaxed into, which can lie within the sheet, or at which the proposed paths stopped at over 2.1 Å from the middle on that side, if the way from there has the same top. A barrier is the path's top over that landing, so it leaves out the energy to get away again afterwards. The binding energy is the free atom's and the empty sheet's, less that of the deepest minimum that counts, which needn't lie on the path. A height is over the sheet's middle plane, as that lies about the atom. The solid metal is hcp Zr.", "doubts": ["Some of these results are doubtful; see the notes after them."], "empty_sheet": {"cell": "Hf16Se32", "unstrained_lattice_constant_A": 3.755, "faces_are_alike": true, "widest_straight_channel_radius_to_the_nuclei_A": 1.24, "cell_moment_muB": {"r²SCAN+rVV10": 0.0, "HSE06+rVV10": 0.0, "rev-vdW-DF2": 0.0, "RPBE": 0.0}, "highest_filled_and_lowest_empty_level_from_the_upper_vacuum_eV": {"r²SCAN+rVV10": [-5.88, -4.96], "HSE06+rVV10": [-6.13, -4.84]}}, "free_atom_moment_muB": {"r²SCAN+rVV10": 4.0, "HSE06+rVV10": 4.0, "rev-vdW-DF2": 2.0, "RPBE": 2.0}, "outcome": "In r²SCAN+rVV10 the cell's moment is 2 μB at the upper landing and 0 at the top, so the barrier assumes that the spin changes freely on the way.", "energies": {"barrier_from_above_eV": {"r²SCAN+rVV10": 2.07, "HSE06+rVV10": 2.14, "rev-vdW-DF2": 1.8, "RPBE": 1.87}, "binding_energy_eV": {"r²SCAN+rVV10": 4.48, "HSE06+rVV10": 4.76, "rev-vdW-DF2": 5.13, "RPBE": 4.39}, "top_over_the_free_atom_eV": {"r²SCAN+rVV10": -2.41, "HSE06+rVV10": -2.62, "rev-vdW-DF2": -3.33, "RPBE": -2.52}, "deepest_minimum_over_the_solid_metal_eV": {"r²SCAN+rVV10": 1.48}, "top_over_the_solid_metal_eV": {"r²SCAN+rVV10": 3.55}}, "rates": {"about": "log₁₀ of the passages a second of an atom at the upper landing, by Arrhenius's law with an assumed, and not calculated, attempt frequency of 10¹³ per second. It leaves out getting away on the far side, and the atom's leaving by easier ways.", "at_100_C": {"r²SCAN+rVV10": -15.0, "HSE06+rVV10": -15.9, "rev-vdW-DF2": -11.3, "RPBE": -12.3, "spread_in_decades": 4.6}, "at_400_C": {"r²SCAN+rVV10": -2.5, "HSE06+rVV10": -3.0, "rev-vdW-DF2": -0.5, "RPBE": -1.0, "spread_in_decades": 2.5}}, "landing_from_above": {"height_A": 2.54, "nearest_neighbours_A": {"Se": [2.53, 2.53, 2.53], "Hf": [3.25, 3.25, 3.25]}, "guest_hirshfeld_moment_muB": 0.59, "guest_bader_charge_e": 1.32, "largest_move_of_a_sheet_atom_A": 0.24, "cell_moment_muB": {"r²SCAN+rVV10": 2.0, "HSE06+rVV10": 2.0, "rev-vdW-DF2": 2.0, "RPBE": 2.0}, "highest_filled_and_lowest_empty_level_from_the_upper_vacuum_eV": {"r²SCAN+rVV10": [-4.91, -4.47], "HSE06+rVV10": [-5.06, -4.36]}}, "top_of_the_path": {"nearest_neighbours_A": {"Se": [2.52, 2.71, 2.71, 2.79], "Hf": [2.91, 3.03, 3.39, 3.56]}, "guest_hirshfeld_moment_muB": 0.54, "guest_bader_charge_e": 1.49, "sheet_bonds_opened": ["Hf–Se from 2.67 to 3.47 Å", "Hf–Se from 2.67 to 4.37 Å", "Hf–Se from 2.67 to 4.36 Å"], "largest_move_of_a_sheet_atom_A": 1.34, "cell_moment_muB": {"r²SCAN+rVV10": 0.0, "HSE06+rVV10": 0.0, "rev-vdW-DF2": 0.0, "RPBE": 0.0}, "about_the_moments": "On the finer k-mesh r²SCAN+rVV10 gives the cell 0.67 μB, so these moments, and the splitting of any levels, come partly from the coarser one.", "highest_filled_and_lowest_empty_level_from_the_upper_vacuum_eV": {"r²SCAN+rVV10": [-5.09, -4.9], "HSE06+rVV10": [-5.19, -4.79]}, "energy_of_bending_the_sheet_alone_eV": 5.11}, "path": {"about": "From above to below, in r²SCAN+rVV10, without the finer mesh. Energies count from the landing from above, and the images' include the smearing's entropy.", "steps": [{"minimum_eV": 0.0, "height_A": 2.54, "nearest_neighbours_A": {"Se": [2.53, 2.53, 2.53], "Hf": [3.25, 3.25, 3.25]}}, {"hop": "not climbed, as it looked far lower than the highest"}, {"minimum_eV": 0.27, "height_A": 1.6, "nearest_neighbours_A": {"Se": [2.51, 2.52, 2.52, 2.93], "Hf": [3.14, 3.14, 3.14]}}, {"hop": "climbed", "top_eV": 1.88, "images_height_A": [1.6, 1.48, 1.43, 0.97, 0.59, 0.2, -0.0], "images_eV": [0.27, 0.65, 0.99, 1.88, 1.79, 1.57, 1.45], "images_cell_moment_muB": [0.0, 0.0, 0.0, 0.0, 0.0, 0.0, 0.0]}, {"minimum_eV": 1.45, "height_A": -0.0, "nearest_neighbours_A": {"Se": [2.64, 2.64, 2.88, 2.88, 2.92, 2.93], "Hf": [2.79, 2.8, 3.38, 3.38]}}, {"hop": "climbed", "top_eV": 1.88, "images_height_A": [-0.0, -0.21, -0.64, -0.96, -1.34, -1.44, -1.51, -1.6], "images_eV": [1.45, 1.57, 1.86, 1.88, 1.29, 0.82, 0.51, 0.27], "images_cell_moment_muB": [0.0, 0.0, 0.0, 0.0, 0.0, 0.0, 0.0, 0.0]}, {"minimum_eV": 0.27, "height_A": -1.6, "nearest_neighbours_A": {"Se": [2.52, 2.52, 2.52, 2.93], "Hf": [3.14, 3.14, 3.14]}}, {"hop": "not climbed, as it looked far lower than the highest"}, {"minimum_eV": 0.0, "height_A": -2.54, "nearest_neighbours_A": {"Se": [2.53, 2.53, 2.53], "Hf": [3.25, 3.25, 3.25]}}]}, "structures": {"about": "Cartesian positions in Å, from r²SCAN+rVV10, of the guest and of 24 of the sheet's atoms about its way.", "cell": [[15.019, 0.0, 0.0], [-7.51, 13.007, 0.0], [0.0, 0.0, 17.0]], "empty": ["Hf -0.94 1.63 0.00", "Se 0.94 0.54 1.56", "Se -0.94 -0.54 -1.55", "Hf -2.82 4.88 0.00", "Se -0.94 3.79 1.56", "Se -2.82 2.71 -1.56", "Hf 0.94 -1.63 0.00", "Se 2.82 -2.71 1.55", "Se 0.94 -3.79 -1.56", "Hf 2.81 1.63 0.00", "Se 4.69 0.54 1.56", "Se 2.82 -0.54 -1.56", "Hf 0.94 4.88 0.00", "Se 2.82 3.79 1.55", "Se 0.94 2.71 -1.56", "Se -4.69 -2.71 1.56", "Hf -4.69 1.62 0.00", "Se -2.82 0.54 1.56", "Se -4.69 -0.54 -1.56", "Se -4.69 3.79 1.56", "Hf -0.94 -4.88 0.00", "Hf -2.82 -1.62 0.00", "Se -0.94 -2.71 1.56", "Se -2.82 -3.79 -1.55"], "landing_from_above": ["Zr -0.94 -0.54 2.52", "Hf -0.94 1.54 0.02", "Se 1.12 0.65 1.66", "Se -0.94 -0.54 -1.64", "Hf -2.81 4.86 0.01", "Se -0.94 3.76 1.57", "Se -2.79 2.69 -1.54", "Hf 0.86 -1.58 0.02", "Se 2.78 -2.69 1.57", "Se 0.94 -3.76 -1.53", "Hf 2.87 1.66 -0.09", "Se 4.71 0.56 1.54", "Se 2.79 -0.56 -1.53", "Hf 0.93 4.87 0.01", "Se 2.84 3.80 1.54", "Se 0.91 2.69 -1.54", "Se -4.66 -2.69 1.57", "Hf -4.75 1.66 -0.09", "Se -3.00 0.65 1.66", "Se -4.67 -0.56 -1.53", "Se -4.71 3.80 1.54", "Hf -0.94 -4.95 -0.09", "Hf -2.74 -1.58 0.02", "Se -0.94 -2.92 1.66", "Se -2.82 -3.76 -1.53"], "top_of_the_path": ["Zr -1.60 0.00 1.18", "Hf -0.25 2.42 0.28", "Se 1.05 0.47 1.46", "Se -0.99 -0.47 -1.50", "Hf -2.81 4.92 0.38", "Se -0.77 4.25 1.94", "Se -2.62 2.35 -0.69", "Hf 0.97 -1.70 -0.23", "Se 2.75 -2.70 1.46", "Se 0.99 -3.90 -1.70", "Hf 2.95 1.60 -0.29", "Se 4.60 0.52 1.47", "Se 2.84 -0.60 -1.76", "Hf 1.05 5.05 -0.14", "Se 2.76 3.71 1.38", "Se 1.15 2.85 -1.81", "Se -4.58 -2.73 1.26", "Hf -4.75 1.58 0.65", "Se -3.46 0.73 2.72", "Se -4.80 -0.32 -1.47", "Se -4.80 3.94 1.89", "Hf -0.95 -4.95 -0.17", "Hf -2.98 -1.96 -0.68", "Se -1.10 -2.66 1.27", "Se -2.80 -4.09 -1.98"]}, "notes_on_the_results": {"doubts": ["The finer k-mesh moved r²SCAN+rVV10's binding energy from 5.05 to 4.48 eV, so it probably depends on the cell's size too."]}, "run_times": ["relaxation with r²SCAN+rVV10 in our DFT code (3 atoms): 8 s on 8 vCPUs (AMD EPYC).", "starting structures, relaxed by the learned potential PET-MAD-S 1.6 (48 atoms): 27 s on 4 vCPUs (AMD EPYC).", "r²SCAN+rVV10 relaxations in our DFT code, with searches for lower electronic states, 11 runs (48 to 49 atoms): 54 to 723 s each on 16 vCPUs (AMD EPYC, Intel Xeon).", "a search for resting places and paths, by the learned potential PET-MAD-S 1.6 (49 atoms): 462 s on 8 vCPUs (Intel Xeon).", "r²SCAN+rVV10 climbing elastic band in our DFT code, with a search for lower electronic states at its top, 5 runs (49 atoms): 625 to 2,992 s each on 16 vCPUs (AMD EPYC, Intel Xeon).", "single points in our DFT code, with searches for lower electronic states, by r²SCAN+rVV10, rev-vdW-DF2, RPBE, 4 runs (1 to 49 atoms): 116 to 863 s each on 16 vCPUs (AMD EPYC, Intel Xeon).", "HSE06+rVV10 single point in our DFT code, started from r²SCAN+rVV10's, with searches for lower electronic states, 2 runs (49 atoms): 27 to 29 s each on one H100.", "single points in our DFT code, with searches for lower electronic states, by r²SCAN+rVV10 (48 atoms): 202 s on 16 vCPUs (AMD EPYC).", "HSE06+rVV10 single point in our DFT code, started from r²SCAN+rVV10's, with searches for lower electronic states, 2 runs (1 to 48 atoms): 15 to 27 s each on one H200.", "r²SCAN+rVV10 single points of the free atom in our DFT code, from 2 starts of its spin, with searches for lower electronic states (1 atoms): 251 s on 8 vCPUs (Intel Xeon).", "rev-vdW-DF2 single points of the free atom in our DFT code, from 2 starts of its spin, with searches for lower electronic states (1 atoms): 97 s on 8 vCPUs (AMD EPYC).", "RPBE single points of the free atom in our DFT code, from 2 starts of its spin, with searches for lower electronic states (1 atoms): 145 s on 8 vCPUs (Intel Xeon).", "HSE06+rVV10 single points of the free atom in our DFT code, from 2 starts of its spin, with searches for lower electronic states (1 atoms): 185 s on 8 vCPUs (AMD EPYC).", "r²SCAN+rVV10 relaxation of the solid metal in our DFT code (2 atoms): 18 s on 8 vCPUs (Intel Xeon)."]}